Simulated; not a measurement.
{"formula": "Ca2BiH", "space_group": "P4/nmm", "property": "relaxed structure and formation energy", "method": {"name": "r²SCAN", "program": "dft", "known_error": "On compounds other than oxides and halides in our tests, it missed measured formation enthalpies by 0.06 eV per atom and volumes by 1.6% on average. Its competing phases and elements may have used any of our builds. Put on one zero, their energies agreed within 0.13 meV per atom in nine of ten, but about one magnetic run in fifty ended in another state."}, "notes": ["A learned potential took the relaxation's first steps, and DFT finished it. No distortion of lower symmetry was looked for, except any that an order of spins or orbitals brings, so the crystal may be unstable against one.", "The values with spin–orbit coupling rest on a further run, with no atom moved. All the others leave it out. In our tests on four compounds of Pb, formation energies lay 0.12 eV per atom below measured enthalpies on average without the coupling, and 0.03 below with it.", "The hull is built from a list of measured and predicted phases of these elements, in the same method. Most of those were relaxed by a learned potential and then loosely by DFT, which in a few left the potential's cell as it was.", "Without spin–orbit coupling, which lowers free atoms of Tl, Pb, Bi and Po, the cohesive energy is too high.", "The formation energy leaves out zero-point energy, which matters with so much hydrogen.", "A label such as Ca1 counts that element's sites, in the structure's order.", "The formation energy is relative to fcc Ca, rhombohedral Bi and H₂ molecules.", "Our list of phases has no other structure of this formula, so none was compared.", "Without spin–orbit coupling, the gap in r²SCAN of a compound of Pb, Bi or Po can be far wider than the real one, as it is in PbTe and Bi₂Te₃.", "With spin–orbit coupling a gap in r²SCAN is usually too narrow, so it needn't be nearer the real one than the gap without."], "caution": "Some of these results are doubtful; see the notes after them.", "structure": {"origin_choice": 2, "cell": {"a": 4.656, "c": 8.762}, "sites": [["Ca", "2a", 0.75, 0.25, 0], ["Ca", "2c", 0.25, 0.25, 0.3477], ["Bi", "2c", 0.25, 0.25, 0.7204], ["H", "2c", 0.25, 0.25, 0.0848]], "relaxed_in": "r²SCAN", "before_relaxation": {"source": "a calculated one, made by putting other elements into a structure from the Materials Project or the Crystallography Open Database and relaxing it with the learned potential PET-OMat", "space_group": "P4/nmm", "origin_choice": 2, "cell": {"a": 4.685, "c": 8.782}, "sites": [["Ca", "2a", 0.75, 0.25, 0], ["Ca", "2c", 0.25, 0.25, 0.3482], ["Bi", "2c", 0.25, 0.25, 0.7197], ["H", "2c", 0.25, 0.25, 0.085]]}}, "values": {"formation_energy_eV_per_atom": -0.947, "energy_above_hull_meV_per_atom": 0, "cohesive_energy_eV_per_atom": 3.14, "band_gap_eV": 0.67, "gap_is_direct": false, "least_direct_gap_eV": 1.54, "density_g_per_cm3": 5.07, "volume_Å3_per_atom": 23.75, "magnetic_order": "none", "formation_energy_with_spin_orbit_eV_per_atom": -0.927, "band_gap_with_spin_orbit_eV": 0.32, "least_direct_gap_with_spin_orbit_eV": 1.19, "dimensions_of_bonding": 3, "is_polar": false, "nearest_neighbours_Å": {"Ca–H": 2.3, "Bi–H": 3.19}, "neighbours": {"Ca1": "4 H at 2.44 Å, 4 Ca at 3.29 Å and 4 Bi at 3.38 Å", "Ca2": "1 H at 2.30 Å and 5 Bi (1 at 3.27 and 4 at 3.35 Å)", "Bi": "1 H at 3.19 Å and 9 Ca (1 at 3.27, 4 at 3.35 and 4 at 3.38 Å)", "H": "5 Ca (1 at 2.30 and 4 at 2.44 Å) and 1 Bi at 3.19 Å [HCa₅ square pyramid]"}, "lowest_mixture_of_other_formulas": [{"formula": "Ca5Bi3H", "space_group": "I4/mcm", "share_of_atoms": 0.75, "formation_energy_eV_per_atom": -1.017, "structure_is_by_analogy": true}, {"formula": "CaH2", "space_group": "Pnma", "share_of_atoms": 0.25, "formation_energy_eV_per_atom": -0.673, "structure_is_from": "the Materials Project"}], "energy_above_that_mixture_meV_per_atom": -16}, "notes_on_the_results": {"notes": ["With a gap as narrow as this crystal's, r²SCAN can put the wrong valley lowest, as it does in Ge.", "Through its 4 H, Ca1 shares edges with 4 Ca, and corners with 8 Ca (Ca–H–Ca 108 to 145°). Through its 1 H, Ca2 shares corners with 4 Ca (Ca–H–Ca 108°). That count leaves out Bi.", "The relaxed crystal is itself among the listed phases, one built by analogy with a form of Ba₂BiH.", "No moments survive from a start with parallel spins.", "The band gap is indirect, from Z to M. The least direct gap lies at Z."]}, "run_times": {"relaxation_and_ground_state": ["r²SCAN single point, 2 runs (8 atoms): 5 s (75 k-points, spin-polarised) and 12 s (192 k-points) on 4 vCPUs.", "r²SCAN relaxation (8 atoms, 75 k-points, 4 steps): 6 s on 4 vCPUs (Intel Xeon Platinum 8488C).", "r²SCAN single point with band energies, 2 runs (8 atoms, 128 k-points): 7 s (bands at 6 k-points) and 8 s (bands at 73 k-points) on 4 vCPUs (AMD EPYC).", "r²SCAN single point (8 atoms, 64 k-points): 5 s on 4 vCPUs (AMD EPYC).", "r²SCAN+SOC single point with band energies (8 atoms, 64 k-points, bands at 12 k-points): 13 s on 4 vCPUs (AMD EPYC).", "r²SCAN+SOC single point with band energies (8 atoms, 64 k-points, with a search for the band edges over many further k-points): 8 s on 16 vCPUs (AMD EPYC).", "Together these used 5.9 vCPU-minutes."]}}